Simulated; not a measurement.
{"formula": "Ag3BO3", "space_group": "R-3c", "property": "point defect", "of": {"defect": "Ni on Ag's site"}, "method": {"name": "DD-RSH-CAM supercell at one k-point, with the atoms held where r²SCAN left them after a search in PBEsol, and corrected for its size", "program": "VASP 6.6.1, with our DFT code for the band gap and the permittivities, and pydefect 0.10.1 for the correction", "known_error": "Only four levels of V to Ni in semiconductors were checked, which were 0.5 eV from measured ones on average and up to 1.2."}, "notes": ["Charges from +3 to −1 were calculated, in a supercell of 56 atoms whose images lie 9.9 Å apart. There, at one mean-value k-point, away from Γ, VASP relaxed 25 defect structures with PBEsol, and then, with r²SCAN, the best at each charge that the defect held. A relaxation stops, often at its first step in the second functional, once it is predicted to gain under 4 meV more in the first or 8 meV in the second, and that gain is counted. One that runs out of steps may have up to 50 meV left. The size correction (after Kumagai and Oba) uses a static permittivity of 9.0 to 14.2 by axis.", "VASP then ran DD-RSH-CAM on four of the defect's structures and on the perfect cell, with the atoms held. Those are the states that were stable in r²SCAN or might become so, with any other spin that lay lowest in PBEsol but that neither of the two could hold, and the hybrid hasn't tested any other charge. The valence-band top is the perfect cell's highest level, moved by r²SCAN's step from its k-point to the true top, and the gap of 2.9 eV is DD-RSH-CAM's by our DFT code. DD-RSH-CAM's share of exact exchange falls from 100% at short range to 20% at long range, which is the inverse of the crystal's electronic permittivity, and is half way between at 0.3 Å.", "Only the nearest neighbours are listed, so longer bonds may be left out.", "In our tests on nine oxides of Zn, Cd or main-group metals, DD-RSH-CAM's gap was always wider than the measured one, by 0.7 eV on average. So this gap may be too wide, and levels may lie nearer one edge or both than is given.", "The remaining notes are on the crystal's structure and ground state.", "r²SCAN puts Cu's and Ag's filled d levels too high, so such a compound's gap is typically 0.8 to 1.5 eV too narrow, and can close."], "caution": "Some of these results are doubtful; see the notes after them.", "structure": {"cell": {"a": 9.93, "c": 13.399}, "sites": [["Ag", "36f", 0.0025, 0.4945, 0.1232], ["B", "12c", 0, 0, 0.1252], ["O", "36f", 0.0093, 0.143, 0.1247]], "relaxed_in": "r²SCAN", "starting_structure": "a measured one from the Crystallography Open Database"}, "values": {"host_band_gap_eV": 2.93, "stable_charges": [1, 0], "further_charges_may_be_stable": true, "transition_levels": [{"charges": "+1/0", "above_valence_band_eV": 2.64, "below_conduction_band_eV": 0.29}]}, "ground_state": {"method": "r²SCAN", "program": "our DFT code", "energy_above_hull_meV_per_atom": 0, "magnetic_order": "none"}, "notes_on_the_results": {"notes": ["As the Fermi level rises through the gap, the defect's charge goes from +1 to 0. (+1/0) lies 2.64 eV above the valence-band top and 0.29 eV below the conduction-band bottom. No negative state was found to be stable in the gap.", "Counting from the valence-band top, the study from r²SCAN's energies, in HSE06's gap of 2.2 eV, has (+1/0) at 1.34 eV. That puts (+1/0) 0.87 eV below HSE06's conduction-band bottom.", "At a charge of +1, with two unpaired electrons and 94% of the atoms' spin on one Ni, it has 3 O at 1.88 to 2.00 Å, where Ag had 2 O at 2.13 Å, and lies 0.5 Å off the site. At a charge of 0, with one unpaired electron and 79% of the atoms' spin on one Ni, it has 3 O at 1.93 to 2.08 Å, where Ag had 2 O at 2.13 Å, and lies 0.4 Å off the site.", "At a charge of −1 at least one starting structure didn't settle, or rearranged the whole cell, and is left out. Where Ni has a partly filled d or f shell, its levels are less sure, since its structures and spins come from semilocal functionals, and a hybrid too can misplace such a shell.", "These further numbers aren't settled. A state at a charge of +3 isn't counted, since a carrier is held only weakly or loosely, and a distortion that wasn't calculated might trap it. If it is counted, then by DD-RSH-CAM's own states, at +3, +1, 0 and −1, (+3/+1) lies 0.15 eV above the valence-band top. The energy of so spread a hole depends on the cell. At its one k-point, the perfect crystal's highest filled level lies 0.03 eV below the valence-band top, and the hole gains up to 0.39 eV by exchange with itself."]}, "run_times": {"this_property": ["Our DFT code, r²SCAN DFPT permittivity and Born charges with their ground state (28 atoms, 80 k-points, further k-points of its own for the field's response): 1.7 min on 16 vCPUs (AMD EPYC).", "Our DFT code, RPA@r²SCAN dielectric matrix at one q-point with its ground state (28 atoms, 4 k-points, 1,591 empty bands, 150 eV screening cutoff): 69 s on 16 vCPUs (AMD EPYC).", "Our DFT code, DD-RSH-CAM single point (28 atoms, 50 k-points): 4.2 min on 16 vCPUs (AMD EPYC).", "Our DFT code, DD-RSH-CAM's screened stand-in single point with band energies (28 atoms, 50 k-points, bands at 2 k-points): 4.2 min on 16 vCPUs (AMD EPYC).", "Our DFT code, r²SCAN single point (28 atoms, 32 k-points): 12 s on 4 vCPUs (AMD EPYC).", "Our DFT code, HSE06 single point with band energies (28 atoms, 50 k-points, bands at 2 k-points): 3.4 min on 16 vCPUs (AMD EPYC).", "Our DFT code, r²SCAN single point with band energies (28 atoms, 54 k-points, bands at 4 k-points): 17 s on 4 vCPUs (AMD EPYC).", "Our DFT code, r²SCAN DFPT Γ-point phonons, permittivity and Born charges with their ground state (28 atoms, 80 k-points, further k-points of its own for the field's response): 3.0 min on 16 vCPUs (AMD EPYC).", "pydefect, finite-size charge corrections, 29 runs: 2 to 3 s each on 4 vCPUs, summing to 70 s.", "Its runs, timed or not, include those on the perfect crystal, and the semilocal search for the defect's structures."]}}